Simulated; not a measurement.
{"formula": "Cs2NaCrF6", "space_group": "R-3m", "property": "magnetic ground state among collinear orders", "method": {"name": "r²SCAN+U (U = 1 eV on Cr)", "program": "dft", "known_error": "On oxides and halides with a U in our tests, it told rightly whether a magnet has a net moment or is an antiferromagnet in 158 of 184, missed measured ordered moments by 0.3 μB on average, and gave an order to 10 of 11 that really have none. Its competing phases and elements may have used one too. Put on one zero, their energies agreed within 0.13 meV per atom in nine of ten, but about one magnetic run in fifty ended in another state."}, "notes": ["The moments are spins alone, and a site's is that within a sphere whose radius is about 0.4 of its atom's shortest bond.", "A label such as Cr1 counts that element's sites, in the structure's order.", "In our tests on five chlorides and bromides, the gap in r²SCAN with a U was up to 1.5 eV too narrow. We have tested no fluoride, whose gap may be several eV too narrow."], "caution": "Some of these results are doubtful; see the notes after them.", "values": {"magnetic_order": "ferromagnetic", "kind_of_order_is_decided_in_this_method": false, "net_moment_μB_per_formula_unit": 3.0, "magnetisation_T": 0.21, "site_moments_μB": {"Cr1": 2.42, "Cr2": 2.41}, "list_of_orders": [{"order": "spins opposed in 1/3 of the Cr1–Cr2 pairs at 6.19 Å, 2/3 of the Cr1–Cr1 pairs at 6.23 Å and 2/3 of the Cr2–Cr2 pairs at 6.23 Å", "energy_meV_per_magnetic_atom": 0.0}, {"order": "spins opposed in half of the Cr1–Cr2 pairs at 6.19 Å, 2/3 of the Cr1–Cr1 pairs at 6.23 Å and 2/3 of the Cr2–Cr2 pairs at 6.23 Å", "energy_meV_per_magnetic_atom": 0.0}, {"order": "spins opposed in 2/3 of the Cr1–Cr2 pairs at 6.19 Å, 2/3 of the Cr1–Cr1 pairs at 6.23 Å and 2/3 of the Cr2–Cr2 pairs at 6.23 Å", "energy_meV_per_magnetic_atom": 0.0}, {"order": "parallel spins", "energy_meV_per_magnetic_atom": 0}, {"order": "spins opposed in all of the Cr1–Cr2 pairs at 6.19 Å, none of the Cr1–Cr1 pairs at 6.23 Å and none of the Cr2–Cr2 pairs at 6.23 Å", "energy_meV_per_magnetic_atom": 0.1}]}, "structure": {"cell": {"a": 6.232, "c": 30.254}, "sites": [["Cs", "6c", 0, 0, 0.1279], ["Cs", "6c", 0, 0, 0.2822], ["Na", "6c", 0, 0, 0.4033], ["Cr", "3a", 0, 0, 0], ["Cr", "3b", 0, 0, 0.5], ["F", "18h", 0.142, 0.858, 0.4617], ["F", "18h", 0.1471, 0.8529, 0.0362]], "relaxed_in": "r²SCAN+U (U = 1 eV on Cr)", "starting_structure": "a measured one from the Crystallography Open Database"}, "ground_state": {"method": "r²SCAN+U", "program": "dft", "energy_above_hull_meV_per_atom": 0}, "notes_on_the_results": {"notes": ["By their coarse meshes of k-points, the list's energies can be several meV off.", "The lowest orders that were compared lie within 1 meV per magnetic atom of each other, so in this method the crystal would order only below about 10 K, if at all, unless other pairs of spins couple more strongly.", "The magnetic order is undecided, since the lowest states are too close to rank with confidence. One of them has opposed spins and no net moment, and the values are for another.", "This is the lowest state found from eight collinear starts. The list's distances and energies, per Cr, are from rougher runs with fewer k-points, on the structure relaxed from parallel spins. With the full k-points, and relaxed only where that promised a gain, the best other state lies within 0.1 meV per Cr of it. The list leaves out further states, from 0.0 up."]}}